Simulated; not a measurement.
{"formula": "ZnNiPdF6", "space_group": "P-31c", "property": "surface energy and band edges", "of": {"face": "(1 0 -1 0)", "termination": "half a plane of Pd2F4, with ZnNiF4 at 1.55 Å beneath it as cut"}, "method": {"name": "r²SCAN+U (U = 2.4 eV on Ni) on a slab, with HSE06 for the band edges that are marked so", "program": "dft", "known_error": "Magnets with a gap are untested, and on ten faces of other crystals ionisation energies were on average 0.8 eV too low in r²SCAN and 0.4 eV off in HSE06, and up to 1.7 and 1.1 too low. No slab in those tests had a U."}, "notes": ["The slab was started in the crystal's magnetic order, and no other was tried at the face.", "The band edges are the crystal's own, and leave out the face's states in the gap.", "The moments are sizes, for each element's outermost atoms, however deep those lie. Each is within a sphere whose radius is about 0.4 of its atom's shortest bond, so a change in that bond at the face changes the value by that alone.", "The cut leaves half of one plane on each side, and a face that ends in a whole plane can have very different values.", "The cut breaks 8.3 Pd–F (2.19 Å), 4.2 Ni–F (2.00 Å) and 4.2 Zn–F (2.03 Å) bonds per nm², for the two new faces together.", "With a U, the d or f electrons at a face may have several states, and no other was sought.", "The slab is bare and stoichiometric. A learned potential (PET-OMat) chose its cut and starting positions, from which r²SCAN+U relaxed it, with its middle held. A reconstruction may have been missed.", "The remaining notes are on the crystal's structure and ground state.", "r²SCAN+U can choose the wrong magnetic order, or give one to a crystal that really has none."], "caution": "Some of these results are doubtful; see the notes after them.", "values": {"surface_energy_J_per_m2": 0.91, "ionisation_energy_eV": 7.68, "electron_affinity_eV": 5.66, "ionisation_energy_hse06_eV": 8.73, "electron_affinity_hse06_eV": 5.05, "gap_at_face_eV": 1.54, "filled_surface_states_above_valence_top_eV": 0.48, "tensile_surface_stress_averaged_over_directions_N_per_m": -0.6, "outer_atoms_move_out_from_slab_middle_A": {"F": {"least": -0.42, "greatest": -0.25}, "Pd": -0.58}, "moment_within_spheres_of_topmost_atoms_μB": {"Pd": 0.01, "Ni": 1.69}, "their_moment_within_spheres_in_the_crystal_μB": {"Pd": 1.44, "Ni": 1.73}}, "structure": {"cell": {"a": 5.217, "c": 9.224}, "sites": [["Zn", "2c", "1/3", "2/3", 0.25], ["Ni", "2d", "2/3", "1/3", 0.25], ["Pd", "2b", 0, 0, 0], ["F", "12i", 0.004, 0.3498, 0.6336]], "relaxed_in": "r²SCAN+U (U = 2.4 eV on Ni)", "starting_structure": "a calculated one from the Alexandria database", "slab": {"atoms": 90, "thickness_A": 22.6, "surface_cell": {"a": 5.22, "b": 9.22, "gamma": 90.0}}}, "ground_state": {"method": "r²SCAN+U", "program": "dft", "energy_above_hull_meV_per_atom": 18, "magnetic_order": "ferrimagnetic"}, "notes_on_the_results": {"notes": ["Relaxing moves F atoms by up to 1.1 Å, so the values are of a face that has rearranged, and may no longer end as it was cut.", "Another cut of this face gives 0.98 J/m².", "The remaining notes are on the crystal's structure and ground state.", "The crystal has moments on Pd, which has no U, and in our tests on such compounds the gap in r²SCAN+U was typically a third of HSE06's."]}, "run_times": {"this_property": ["The learned potential PET-OMat, first guess at the structure, which DFT may not use (18 atoms): 10 s on 4 vCPUs (AMD EPYC).", "The learned potential PET-OMat, screening and relaxations of candidate slabs, 4 runs: from 54 s (at most 96 atoms, 1 face) to 6.1 min (at most 96 atoms, 11 faces) on 16 vCPUs, summing to 11 min.", "r²SCAN+U relaxation in a fixed cell, 8 runs (spin-polarised, cell with vacuum): from 49 s (54 atoms, 8 k-points, 6 steps) to 4.6 min (90 atoms, 15 k-points, 6 steps) on 16 vCPUs (AMD EPYC), summing to 14 min.", "r²SCAN+U single point, 14 runs (spin-polarised): from 25 s (54 atoms, 6 k-points, cell with vacuum) to 3.6 min (90 atoms, 18 k-points, cell with vacuum) on 16 vCPUs, summing to 20 min.", "r²SCAN+U single point, 3 runs (18 atoms, spin-polarised): from 54 s (72 k-points) to 3.0 min (162 k-points) on 4 vCPUs (Intel Xeon), summing to 4.8 min.", "r²SCAN+U single point with band energies, 4 runs (bands at 22 k-points, spin-polarised, cell with vacuum): from 3.1 min (90 atoms, 12 k-points) to 4.8 min (90 atoms, 18 k-points) on 16 vCPUs, summing to 15 min.", "r²SCAN+U single point with band energies (18 atoms, 48 k-points, bands at 1 k-point, spin-polarised): 18 s on 4 vCPUs (Intel Xeon).", "HSE06 single point with band energies (18 atoms, 48 k-points, bands at 2 k-points, spin-polarised): 81 s on 16 vCPUs (Intel Xeon).", "HSE06 single point (72 atoms, 8 k-points, spin-polarised, cell with vacuum): 14 min on 32 vCPUs (Intel Xeon).", "HSE06 single point, 3 runs (54 atoms, spin-polarised, cell with vacuum): from 3.1 min (6 k-points) to 13 min (8 k-points) on 16 vCPUs, summing to 22 min.", "Together these used 31 vCPU-hours.", "These runs were for 4 cuts of its faces together."]}}